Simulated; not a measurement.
{"material": "amorphous SiO₂/largely crystalline HfO₂ with an oxide layer of 50% Nb and 50% Sc", "family": "dipole layers between amorphous silica and largely crystalline hafnia", "design": {"dopant": "Sc", "codopant": "Nb", "share": 50}, "added_cations_1e14_per_cm2": {"Nb": 3.63, "Sc": 3.63}, "method": "Learned potentials made this structure. NEP89 quenched the two films, and PET-MAD relaxed them, and then, with every mass set to 25 u, melted the middle of the stack at 5000 K, held it at 3200 K for 4.5 ps, cooled it to 1400 K in 9 ps and then to 100 K, and relaxed it. r²SCAN at 500 eV (PAW, Γ point, dipole correction) then relaxed it for up to 12 steps, towards 0.12 eV/Å. Atoms tagged 0 stayed where the potentials put them, and those tagged 2 moved as one body. The undoped stacks' and crystalline oxides' values were calculated beforehand in the DFT code, with the same PAW files. A threshold shift is the vacuum step of a blank, which is the same stack with a layer of HfO₂, less this stack's.", "check_against_measurements": "This method missed its check: for six elements, differences between mean shifts were 0.32 V off, where 0.25 was allowed and predicting no change gives 0.44. That supports a large change's direction, and not its size. The other quantities are unchecked. No measured shift was compared for Nb. Measured with Sc alone, in other stacks: −0.05 V for a whole film of its oxide, with fixed charge taken out (Adachi et al., ECS Transactions 11(4), 157, 2007).", "limits": "There is no silicon channel, gate metal or fixed charge, and the layer was put at the interface by hand. The potentials have no explicit long-range electrostatics. PET-MAD's energies favour large dipoles more than r²SCAN's do, so it probably exaggerates differences between layers. The slab's free faces can set its gap. The melt's height is fixed by an assumed volume for each oxide, which the added thickness mostly repeats.", "note": "This is one small glass. Its step scatters from glass to glass by 0.6 to 1.2 V, depending on the layer, so only the mean of many is a prediction. A state's shares are as the DFT code divides it among the atoms, and another division would give other shares.", "zero_of_the_shifts": "The blank only adds HfO₂ to HfO₂, which should shift nothing, yet its vacuum step lies 0.26 ± 0.05 V from that of the stack with no layer, for an unknown cause. So the zero of these shifts is unsure by about that much, and those from the blank were mostly more negative than the measured ones. This layer's mean shift is negative from the blank and positive from the stack with no layer, so the calculation doesn't show which way it moves a threshold.", "threshold_shift_of_all_cells_V": {"mean": -0.1, "standard_error": 0.065, "cells": 128, "mean_from_the_stack_with_no_layer": 0.164}, "r2SCAN": {"vacuum_step_hafnia_less_silica_eV": -1.672, "slab_gap_eV": 3.723, "highest_filled_state_shares": {"O": 0.94, "Si": 0.02, "Hf": 0.0, "Sc": 0.04, "Nb": 0.01}, "lowest_empty_state_shares": {"O": 0.33, "Si": 0.0, "Hf": 0.04, "Sc": 0.08, "Nb": 0.56}, "threshold_shift_V": 0.21, "largest_force_left_eV_per_angstrom": 0.094, "dopants": {"Nb": {"effective_coordination_number": 4.46, "oxygen_bond_angstrom": 1.913, "share_of_its_oxygens_on_Si": 0.15, "share_of_its_oxygens_on_Hf": 0.55}, "Sc": {"effective_coordination_number": 5.23, "oxygen_bond_angstrom": 2.105, "share_of_its_oxygens_on_Si": 0.25, "share_of_its_oxygens_on_Hf": 0.5}}, "Si_O_Si_bridges": 45, "oxygens_on_one_Si": 6, "O_O_bonds": 0}, "structure_from_the_learned_potentials": {"cell_angstrom": [10.5, 10.5, 29.0], "elements": "O Si O O O O O O O O O O O Si Si Si O O Si Si O O O O Si Si O Si Si O Si O Si O O O O Si O Si Si O O O Si O O O O O Si O O O O O O O Si O Si O Si O O Si Si Si Si O O O Hf O O Hf Hf O O O O O O O O O O O O Hf O O O Hf O Hf O O O O O O Hf O Hf O O Hf Hf Hf O O Hf O O O Hf Hf O O O O Hf O Hf Hf O Hf O Hf O Hf O O Hf Hf O O O Hf O O O Hf O Sc Sc O Nb O O Sc O O Nb O O O O Nb O O O O Nb O O Sc", "tags": "011001110001000011001101111100011001001110000010100101100001111000110011111211222221112122211112112122211122112122221122112121221122211222111212111111111111111111111111", "positions_angstrom": [[9.02, 7.674, 5.962], [9.926, 8.046, 11.31], [3.344, 7.506, 10.415], [6.569, 7.898, 8.572], [5.704, 0.952, 7.614], [2.368, 8.784, 12.41], [6.573, 3.117, 12.225], [2.634, 1.708, 9.618], [7.184, 9.766, 6.024], [5.627, 4.313, 5.396], [6.888, 3.154, 7.281], [1.402, 3.137, 11.392], [9.786, 10.264, 5.922], [10.114, 6.482, 6.3], [3.222, 9.884, 6.242], [6.782, 3.162, 5.653], [9.704, 7.392, 12.81], [9.13, 5.759, 14.534], [4.653, 4.762, 6.662], [9.652, 3.538, 5.937], [5.812, 6.369, 10.324], [0.665, 7.383, 10.517], [3.261, 10.345, 7.794], [5.689, 2.762, 9.698], [5.407, 5.966, 11.804], [2.02, 6.832, 9.812], [1.863, 9.784, 9.988], [10.406, 6.091, 13.581], [9.175, 4.836, 8.559], [6.327, 1.685, 5.162], [5.993, 0.391, 6.09], [7.09, 9.842, 10.337], [1.475, 9.859, 11.575], [0.166, 2.249, 5.795], [3.303, 5.57, 6.237], [0.215, 5.104, 12.355], [5.41, 5.811, 7.628], [2.508, 6.942, 6.654], [4.828, 9.416, 11.592], [5.269, 3.097, 11.251], [7.754, 8.773, 9.304], [2.224, 7.022, 8.247], [3.272, 8.268, 6.162], [9.987, 6.098, 7.892], [8.67, 9.215, 6.453], [1.891, 0.118, 5.621], [8.668, 7.875, 10.33], [4.352, 3.371, 7.498], [6.655, 0.517, 12.732], [10.084, 5.055, 5.49], [0.534, 0.724, 6.325], [9.902, 4.404, 9.956], [1.067, 7.062, 5.943], [1.856, 0.815, 12.096], [4.473, 7.012, 12.624], [8.748, 9.251, 8.074], [8.274, 3.358, 5.081], [9.363, 3.619, 7.52], [5.638, 2.512, 8.087], [4.035, 2.166, 11.716], [6.431, 9.691, 11.864], [3.137, 4.164, 15.9], [0.703, 4.498, 10.935], [4.597, 10.316, 5.522], [0.81, 0.624, 7.954], [6.348, 6.304, 8.828], [2.51, 1.999, 11.22], [3.765, 8.228, 11.799], [2.168, 0.381, 8.844], [7.698, 5.417, 8.823], [7.036, 8.479, 12.752], [1.909, 5.26, 10.166], [7.201, 7.531, 18.597], [0.291, 8.85, 20.183], [5.383, 1.265, 18.255], [1.966, 0.766, 23.486], [2.084, 10.113, 19.834], [8.86, 8.765, 18.37], [3.714, 7.165, 23.918], [3.714, 9.972, 23.859], [7.213, 9.974, 23.866], [7.216, 1.916, 23.917], [3.715, 4.723, 23.864], [2.73, 10.091, 15.329], [9.094, 3.388, 18.19], [9.027, 0.774, 17.965], [8.955, 4.769, 21.91], [3.739, 6.557, 16.463], [8.964, 7.491, 22.103], [8.964, 0.769, 23.489], [5.463, 10.017, 21.905], [7.292, 0.84, 19.801], [1.227, 6.301, 14.509], [5.501, 10.244, 19.777], [3.647, 6.102, 19.743], [1.965, 6.017, 23.491], [7.329, 0.812, 16.203], [7.236, 6.157, 20.062], [8.954, 10.018, 21.905], [7.191, 8.845, 20.258], [7.213, 4.725, 23.872], [5.464, 4.769, 21.91], [5.466, 0.768, 23.49], [4.634, 4.571, 11.564], [5.107, 4.894, 16.395], [3.699, 8.812, 20.218], [3.715, 1.913, 23.916], [0.216, 3.354, 22.391], [0.284, 2.242, 18.294], [1.814, 4.986, 19.787], [1.962, 4.765, 21.908], [0.096, 6.118, 19.886], [3.717, 8.603, 22.388], [1.966, 2.238, 22.099], [5.465, 7.49, 22.105], [1.962, 10.014, 21.903], [3.79, 7.488, 18.293], [8.913, 4.851, 19.739], [0.213, 9.973, 23.856], [0.216, 7.165, 23.916], [3.751, 0.857, 20.207], [0.294, 0.865, 19.787], [0.216, 8.602, 22.387], [7.688, 8.32, 16.044], [7.215, 3.359, 22.394], [9.003, 10.223, 19.804], [7.216, 7.167, 23.919], [3.716, 3.354, 22.39], [0.159, 3.615, 20.247], [7.286, 2.022, 17.966], [0.217, 1.914, 23.916], [8.964, 6.019, 23.494], [5.467, 2.241, 22.105], [7.118, 3.615, 20.072], [5.486, 4.933, 19.776], [5.466, 6.018, 23.494], [8.965, 2.242, 22.103], [0.214, 4.723, 23.862], [1.717, 6.267, 17.965], [3.687, 2.304, 18.772], [3.747, 3.608, 20.341], [1.965, 7.488, 22.101], [4.772, 3.889, 18.124], [7.214, 8.608, 22.391], [5.675, 6.223, 18.056], [8.691, 4.735, 16.41], [7.712, 1.144, 14.21], [2.315, 0.88, 18.145], [1.58, 10.277, 16.585], [6.767, 5.789, 12.702], [8.755, 6.123, 17.951], [7.641, 7.275, 14.132], [9.072, 10.261, 14.606], [6.953, 3.732, 16.933], [8.735, 9.83, 16.351], [10.382, 9.566, 11.665], [6.73, 5.704, 15.277], [5.334, 3.621, 14.692], [5.466, 8.767, 18.318], [6.831, 4.156, 13.863], [8.228, 3.124, 14.51], [0.55, 1.37, 16.455], [2.126, 8.851, 18.131], [0.072, 9.017, 16.536], [1.869, 5.429, 16.137], [1.946, 3.466, 18.424], [0.281, 4.525, 16.392], [0.164, 7.623, 18.499]]}, "structure_after_r2SCAN": {"cell_angstrom": [10.5, 10.5, 29.0], "elements": "O Si O O O O O O O O O O O Si Si Si O O Si Si O O O O Si Si O Si Si O Si O Si O O O O Si O Si Si O O O Si O O O O O Si O O O O O O O Si O Si O Si O O Si Si Si Si O O O Hf O O Hf Hf O O O O O O O O O O O O Hf O O O Hf O Hf O O O O O O Hf O Hf O O Hf Hf Hf O O Hf O O O Hf Hf O O O O Hf O Hf Hf O Hf O Hf O Hf O O Hf Hf O O O Hf O O O Hf O Sc Sc O Nb O O Sc O O Nb O O O O Nb O O O O Nb O O Sc", "tags": "011001110001000011001101111100011001001110000010100101100001111000110011111211222221112122211112112122211122112122221122112121221122211222111212111111111111111111111111", "positions_angstrom": [[9.02, 7.674, 5.962], [9.931, 7.984, 11.291], [3.333, 7.379, 10.428], [6.569, 7.898, 8.572], [5.704, 0.952, 7.614], [2.373, 8.698, 12.38], [6.671, 3.018, 12.045], [2.66, 1.683, 9.632], [7.184, 9.766, 6.024], [5.627, 4.313, 5.396], [6.888, 3.154, 7.281], [1.406, 3.058, 11.378], [9.786, 10.264, 5.922], [10.114, 6.482, 6.3], [3.222, 9.884, 6.242], [6.782, 3.162, 5.653], [9.689, 7.286, 12.77], [9.054, 5.564, 14.414], [4.653, 4.762, 6.662], [9.652, 3.538, 5.937], [5.767, 6.329, 10.301], [0.662, 7.309, 10.502], [3.261, 10.345, 7.794], [5.663, 2.721, 9.678], [5.411, 5.886, 11.778], [2.008, 6.751, 9.795], [1.87, 9.758, 9.972], [10.352, 5.956, 13.513], [9.175, 4.836, 8.559], [6.327, 1.685, 5.162], [5.993, 0.391, 6.09], [7.104, 9.824, 10.323], [1.495, 9.793, 11.561], [0.166, 2.249, 5.795], [3.303, 5.57, 6.237], [0.171, 4.984, 12.294], [5.41, 5.811, 7.628], [2.508, 6.942, 6.654], [4.816, 9.313, 11.521], [5.272, 3.02, 11.224], [7.765, 8.758, 9.294], [2.224, 7.022, 8.247], [3.272, 8.268, 6.162], [9.987, 6.098, 7.892], [8.67, 9.215, 6.453], [1.891, 0.118, 5.621], [8.676, 7.842, 10.306], [4.352, 3.371, 7.498], [6.591, 0.418, 12.703], [10.084, 5.055, 5.49], [0.534, 0.724, 6.325], [9.885, 4.338, 9.933], [1.067, 7.062, 5.943], [1.877, 0.742, 12.104], [4.493, 6.926, 12.625], [8.748, 9.251, 8.074], [8.274, 3.358, 5.081], [9.363, 3.619, 7.52], [5.638, 2.512, 8.087], [4.058, 2.09, 11.735], [6.407, 9.6, 11.815], [3.117, 3.746, 15.519], [0.697, 4.401, 10.889], [4.597, 10.316, 5.522], [0.81, 0.624, 7.954], [6.348, 6.304, 8.828], [2.532, 1.935, 11.24], [3.766, 8.127, 11.787], [2.168, 0.381, 8.844], [7.698, 5.417, 8.823], [7.008, 8.364, 12.663], [1.887, 5.172, 10.107], [7.136, 7.05, 18.317], [0.225, 8.29, 19.919], [5.346, 0.787, 18.04], [1.894, 0.172, 23.213], [2.006, 9.573, 19.562], [8.796, 8.318, 18.138], [3.643, 6.57, 23.645], [3.642, 9.378, 23.586], [7.141, 9.379, 23.593], [7.144, 1.321, 23.644], [3.643, 4.128, 23.591], [2.647, 9.661, 15.064], [9.106, 2.96, 17.913], [8.946, 0.358, 17.821], [8.883, 4.175, 21.637], [3.681, 6.092, 16.241], [8.892, 6.896, 21.83], [8.892, 0.174, 23.216], [5.392, 9.423, 21.632], [7.215, 0.296, 19.622], [1.182, 6.114, 14.433], [5.439, 9.73, 19.523], [3.592, 5.547, 19.51], [1.893, 5.422, 23.218], [7.314, 0.51, 16.044], [7.186, 5.592, 19.765], [8.882, 9.423, 21.632], [7.108, 8.277, 19.995], [7.141, 4.13, 23.599], [5.392, 4.174, 21.636], [5.394, 0.173, 23.217], [4.643, 4.485, 11.58], [5.068, 4.437, 16.142], [3.611, 8.241, 19.952], [3.643, 1.318, 23.643], [0.144, 2.759, 22.118], [0.238, 1.714, 18.063], [1.769, 4.441, 19.52], [1.891, 4.17, 21.635], [0.045, 5.572, 19.663], [3.645, 8.008, 22.115], [1.894, 1.644, 21.826], [5.393, 6.895, 21.832], [1.89, 9.419, 21.63], [3.728, 6.985, 18.086], [8.88, 4.36, 19.482], [0.141, 9.378, 23.583], [0.144, 6.57, 23.643], [3.669, 0.301, 19.924], [0.252, 0.319, 19.558], [0.144, 8.007, 22.114], [7.538, 7.995, 15.941], [7.143, 2.764, 22.12], [8.947, 9.714, 19.583], [7.144, 6.572, 23.646], [3.644, 2.759, 22.117], [0.111, 3.049, 19.98], [7.219, 1.657, 17.867], [0.145, 1.319, 23.642], [8.892, 5.425, 23.221], [5.395, 1.646, 21.832], [7.048, 3.022, 19.734], [5.417, 4.407, 19.497], [5.394, 5.424, 23.221], [8.893, 1.647, 21.829], [0.142, 4.129, 23.589], [1.672, 5.766, 17.753], [3.62, 1.774, 18.493], [3.676, 3.043, 20.067], [1.893, 6.893, 21.828], [4.677, 3.388, 17.841], [7.143, 8.013, 22.118], [5.584, 5.751, 17.842], [8.723, 4.288, 16.19], [7.749, 0.928, 14.133], [2.202, 0.397, 17.881], [1.491, 9.767, 16.317], [6.805, 5.664, 12.599], [8.777, 5.714, 17.724], [7.569, 7.101, 14.017], [8.957, 9.865, 14.438], [6.928, 3.372, 16.788], [8.666, 9.472, 16.199], [10.403, 9.494, 11.663], [6.634, 5.412, 15.111], [5.47, 3.231, 14.454], [5.388, 8.288, 18.057], [6.933, 3.968, 13.704], [8.325, 2.919, 14.392], [0.395, 0.832, 16.207], [2.071, 8.362, 17.838], [-0.039, 8.534, 16.279], [1.867, 5.005, 15.887], [1.886, 2.968, 18.121], [0.277, 4.09, 16.083], [0.053, 7.074, 18.239]]}, "run_times": ["melt and quench of 2 cells with the learned potential PET-MAD, 64 runs (168 atoms): 2,104 to 5,550 s each on 4 vCPUs (AMD EPYC, Intel Xeon).", "r²SCAN relaxation, 128 runs (168 atoms): 101 to 1,248 s each on 16 vCPUs (AMD EPYC, Intel Xeon).", "HSE06 single point, 4 runs (168 atoms): 422 to 907 s each on 16 vCPUs (AMD EPYC, Intel Xeon)."]}